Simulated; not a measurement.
{"formula": "U(BH4)4", "space_group": "Cmcm", "property": "phonon spectrum", "method": {"name": "harmonic phonons by finite displacements in r²SCAN+rVV10", "program": "Our DFT code for the forces and phonopy 4.13 for the interpolation, with our own scripts for the force constants and sums", "known_error": "In our tests of r²SCAN, 11 of 136 crystals with a measured structure had an imaginary mode, and in 7 crystals whose lowest mode was at 20i to 73i cm⁻¹, VASP's lay within 9 cm⁻¹ of it."}, "notes": ["The force constants are from frozen waves at 6 distinct wavevectors, on a superlattice that is at least 11 Å across.", "The LO–TO splitting is from Born charges and ε∞ found by perturbation theory in our DFT code with PBEsol+U, on the crystal as relaxed in PBEsol+U, with a U of 4 eV on uranium, so the longitudinal modes and the highest frequency are less sure than the rest.", "The zone's boundary is listed only where a wave doubles the cell.", "The dispersion's lines are in the reciprocal axes of the conventional cell, and run from Γ up to the wave that doubles the primitive cell. A point with * is interpolated, which is least sure for the lowest branches, and can make a real mode imaginary. At ζ = 0 the longitudinal modes have their shift for that direction. A mode with * that lies below the lowest calculated one may be the interpolation's own error. Only the lowest and the highest modes are listed, and … stands for the rest.", "A negative frequency is an imaginary one.", "Wavevectors q are in the reciprocal axes of the conventional cell.", "The vibrations are calculated without spin–orbit coupling, which can shift them with such heavy atoms.", "The remaining notes are on the crystal's structure and ground state.", "A real form can lie above another if it is made at high pressure or temperature. DFT can also misrank two forms, as r²SCAN puts rutile above anatase, and hcp Co above bcc.", "A partly filled 5f shell has several states in r²SCAN, and a calculation can end in one that is up to 0.1 eV per atom above the lowest, with another gap and another ranking of the magnetic orders.", "The ground state's moments on uranium are the spins alone, without the orbital moments that spin–orbit coupling brings. The real moments on uranium, and their order, may be quite different, or they may vanish.", "r²SCAN puts the filled 5f levels of uranium too high and the empty ones too low, so the real gap may be much wider than r²SCAN's.", "r²SCAN+rVV10 can choose the wrong magnetic order, or give one to a crystal that really has none."], "caution": "Some of these results are doubtful; see the notes after them.", "structure": {"cell": {"a": 7.883, "b": 7.794, "c": 11.596}, "sites": [["U", "4c", 0, 0.1954, 0.25], ["B", "8f", 0, 0.2648, 0.0392], ["B", "8g", 0.2135, 0.9046, 0.25], ["H", "8f", 0, 0.3014, 0.5606], ["H", "8f", 0, 0.3913, 0.104], ["H", "8g", 0.1375, 0.4531, 0.25], ["H", "8g", 0.2024, 0.7474, 0.25], ["H", "16h", 0.1266, 0.182, 0.0707], ["H", "16h", 0.1475, 0.0405, 0.662]], "relaxed_in": "r²SCAN+rVV10", "starting_structure": "a calculated one from the Materials Project"}, "values": {"has_imaginary_modes": true, "most_imaginary_frequency_cm-1": -166, "most_imaginary_at": "Γ", "highest_frequency_cm-1": 2644, "optical_frequencies_at_gamma_cm-1": [-166, -157, 29, 42, 45, 127, 133, 134, 151, 154, 189, 206, 211, 215, 222, 228, 236, 243, 252, 255, 260, 263, 265, 376, 381, 384, 389, 395, 396, 398, 399, 431, 469, 477, 484, 566, 566, 566, 567, 579, 593, 598, 598, 599, 599, 606, 621, 623, 624, 675, 676, 1045, 1046, 1054, 1058, 1063, 1066, 1070, 1072, 1076, 1078, 1088, 1090, 1108, 1110, 1126, 1127, 1129, 1130, 1136, 1136, 1172, 1182, 1183, 1184, 1189, 1189, 1199, 1215, 1228, 1233, 1235, 1238, 1239, 1242, 1243, 1245, 1314, 1314, 1318, 1318, 2262, 2266, 2268, 2270, 2280, 2283, 2285, 2288, 2291, 2291, 2291, 2293, 2303, 2307, 2314, 2314, 2344, 2344, 2347, 2347, 2376, 2376, 2386, 2386, 2404, 2404, 2417, 2418, 2633, 2633, 2636, 2643], "frequencies_at_zone_boundary_cm-1": {"q = (0, 0, 1/2)": [-162, -162, 22, 22, 23, 23, 34, 34, 128, 128, 144, 144, 170, 170, 213, 213, 216, 216, 230, 230, 251, 251, 257, 257, 264, 264, 382, 382, 383, 383, 396, 396, 399, 399, 468, 468, 481, 481, 566, 566, 567, 567, 587, 587, 596, 596, 599, 599, 616, 616, 623, 623, 676, 676, 1045, 1045, 1056, 1056, 1065, 1065, 1072, 1072, 1077, 1077, 1089, 1089, 1109, 1109, 1127, 1127, 1129, 1129, 1136, 1136, 1182, 1182, 1189, 1189, 1190, 1190, 1212, 1212, 1230, 1230, 1236, 1236, 1242, 1242, 1243, 1243, 1314, 1314, 1318, 1318, 2266, 2266, 2269, 2269, 2281, 2281, 2287, 2287, 2291, 2291, 2292, 2292, 2308, 2308, 2314, 2314, 2344, 2344, 2347, 2347, 2376, 2376, 2386, 2386, 2404, 2404, 2418, 2418, 2633, 2633, 2644, 2644], "q = (1, 0, 0)": [-158, -144, -12, 62, 70, 75, 83, 86, 89, 103, 120, 121, 124, 127, 145, 172, 204, 238, 251, 252, 253, 264, 275, 292, 292, 305, 387, 395, 405, 405, 407, 410, 446, 447, 448, 449, 490, 490, 545, 548, 565, 565, 575, 588, 594, 597, 603, 605, 608, 617, 628, 628, 680, 682, 1048, 1049, 1054, 1060, 1060, 1067, 1071, 1073, 1073, 1076, 1079, 1081, 1118, 1121, 1125, 1126, 1127, 1129, 1144, 1147, 1174, 1177, 1178, 1180, 1186, 1186, 1231, 1235, 1236, 1236, 1236, 1236, 1237, 1241, 1244, 1244, 1294, 1294, 1333, 1333, 2262, 2265, 2265, 2268, 2283, 2284, 2287, 2288, 2289, 2290, 2294, 2299, 2303, 2305, 2310, 2311, 2336, 2336, 2364, 2365, 2370, 2370, 2403, 2404, 2408, 2409, 2416, 2416, 2634, 2635, 2635, 2635], "q = (1, 0, 1/2)": [-151, -151, 38, 38, 67, 67, 89, 89, 94, 94, 123, 123, 126, 126, 158, 158, 218, 218, 251, 251, 259, 259, 285, 285, 300, 300, 391, 391, 405, 405, 408, 408, 447, 447, 448, 448, 490, 490, 547, 547, 565, 565, 581, 581, 596, 596, 604, 604, 613, 613, 628, 628, 681, 681, 1048, 1048, 1056, 1056, 1064, 1064, 1072, 1072, 1075, 1075, 1080, 1080, 1119, 1119, 1126, 1126, 1128, 1128, 1145, 1145, 1175, 1175, 1179, 1179, 1186, 1186, 1233, 1233, 1236, 1236, 1236, 1236, 1240, 1240, 1244, 1244, 1294, 1294, 1333, 1333, 2263, 2263, 2267, 2267, 2284, 2284, 2287, 2287, 2290, 2290, 2296, 2296, 2305, 2305, 2310, 2310, 2336, 2336, 2365, 2365, 2370, 2370, 2403, 2403, 2408, 2408, 2416, 2416, 2634, 2634, 2635, 2635], "q = (1/2, 1/2, 0)": [-114, -112, 45, 48, 51, 60, 80, 92, 92, 96, 138, 144, 149, 171, 173, 180, 209, 222, 240, 247, 247, 251, 272, 274, 276, 282, 327, 328, 395, 395, 434, 436, 437, 440, 444, 452, 482, 485, 553, 554, 563, 569, 577, 591, 596, 597, 603, 605, 606, 620, 640, 641, 665, 667, 1051, 1052, 1057, 1058, 1062, 1063, 1064, 1064, 1076, 1077, 1088, 1088, 1118, 1120, 1126, 1127, 1127, 1129, 1140, 1141, 1175, 1176, 1180, 1182, 1187, 1188, 1226, 1228, 1230, 1234, 1237, 1237, 1237, 1242, 1243, 1244, 1316, 1316, 1316, 1316, 2262, 2265, 2266, 2268, 2284, 2284, 2286, 2286, 2291, 2291, 2295, 2299, 2304, 2305, 2311, 2312, 2345, 2345, 2350, 2351, 2380, 2381, 2401, 2402, 2403, 2404, 2417, 2417, 2634, 2635, 2635, 2636], "q = (1/2, 1/2, 1/2)": [-113, -113, 45, 45, 54, 54, 89, 89, 95, 95, 146, 146, 151, 151, 176, 176, 221, 221, 240, 240, 251, 251, 273, 273, 277, 277, 328, 328, 395, 395, 435, 435, 438, 438, 448, 448, 484, 484, 554, 554, 565, 565, 584, 584, 597, 597, 604, 604, 614, 614, 641, 641, 666, 666, 1052, 1052, 1058, 1058, 1062, 1062, 1064, 1064, 1076, 1076, 1088, 1088, 1118, 1118, 1127, 1127, 1128, 1128, 1141, 1141, 1176, 1176, 1180, 1180, 1187, 1187, 1227, 1227, 1233, 1233, 1237, 1237, 1240, 1240, 1244, 1244, 1316, 1316, 1316, 1316, 2263, 2263, 2267, 2267, 2284, 2284, 2286, 2286, 2291, 2291, 2296, 2296, 2305, 2305, 2311, 2311, 2345, 2345, 2350, 2350, 2380, 2380, 2401, 2401, 2404, 2404, 2417, 2417, 2634, 2634, 2636, 2636]}, "dispersion_cm-1": {"(ζ, 0, 0)": {"ζ = 0": [-166, -157, 0, 0, 0, 29, 42, 45, 127, 133, 134, 151, 154, 189, 206, 215, 222, "…", 2418, 2633, 2633, 2636, 2643], "ζ = 1/2*": [-118, -110, 42, 45, 58, 72, 79, 84, 97, 108, 139, 146, 154, 162, 170, "…", 2417, 2634, 2634, 2635, 2639], "ζ = 1": [-158, -144, -12, 62, 70, 75, 83, 86, 89, 103, 120, 121, 124, 127, 145, "…", 2416, 2416, 2634, 2635, 2635, 2635]}, "(0, ζ, 0)": {"ζ = 0": [-166, -157, 0, 0, 0, 29, 42, 45, 127, 133, 134, 151, 154, 189, 211, 215, 221, "…", 2418, 2633, 2633, 2636, 2643], "ζ = 1/2*": [-172, -154, 29, 37, 58, 60, 78, 85, 111, 128, 129, 143, 145, 166, 177, "…", 2417, 2633, 2634, 2636, 2638], "ζ = 1": [-158, -144, -12, 62, 70, 75, 83, 86, 89, 103, 120, 121, 124, 127, 145, "…", 2416, 2416, 2634, 2635, 2635, 2635]}, "(0, 0, ζ)": {"ζ = 0": [-166, -157, 0, 0, 0, 29, 42, 45, 127, 133, 134, 151, 154, 189, 206, 211, 215, "…", 2418, 2633, 2633, 2643, 2643], "ζ = 1/4*": [-165, -159, 13, 13, 15, 28, 38, 42, 126, 132, 137, 149, 159, 182, 210, 211, "…", 2418, 2633, 2633, 2643, 2644], "ζ = 1/2": [-162, -162, 22, 22, 23, 23, 34, 34, 128, 128, 144, 144, 170, 170, 213, 213, 216, 216, 230, 230, 251, 251, 257, 257, 264, 264, 382, 382, 383, 383, "…", 2386, 2386, 2404, 2404, 2418, 2418, 2633, 2633, 2644, 2644]}}, "density_of_states": {"bin_width_cm-1": 200, "percent_of_modes": [11, 11, 13, 6, 0, 21, 11, 0, 0, 0, 0, 18, 4, 3], "percent_imaginary": 1.6}, "mean_frequency_cm-1": null, "zero_point_energy_meV_per_atom": null, "vibrational_entropy_J_per_K_mol_atoms": null, "isochoric_heat_capacity_J_per_K_mol_atoms": null}, "ground_state": {"method": "r²SCAN+rVV10", "program": "our DFT code", "energy_above_hull_meV_per_atom": 7, "magnetic_order": "ferromagnetic", "kind_of_order_is_decided_in_this_method": false}, "notes_on_the_results": {"notes": ["There are imaginary modes at 6 of the 6 wavevectors that were calculated. The lowest calculated mode is 166i cm⁻¹ at Γ. It has 96% of its kinetic energy on H. H moves furthest. So the crystal would distort at 0 K, unless zero-point motion prevents it. Heat can make such a structure stable, which harmonic phonons can't show.", "The optical frequencies at Γ are without the shift of the longitudinal modes, which takes none above the highest.", "The sums over the modes don't count as values, since they need every mode to be real. With every imaginary mode, which is 1.6% of all, taken as a real one of the same size, the sums over the zone give a mean frequency of 1122 cm⁻¹, a zero-point energy of 208.6 meV per atom, and at 298 K an entropy of 9.3 and a heat capacity of 9.1 J/(K·mol of atoms). The lowest gap in the spectrum runs from 305 to 327 cm⁻¹.", "The forces are those of its calculated ferromagnetic order at 0 K.", "The remaining notes are on the crystal's structure and ground state.", "The crystal lies 7 meV per atom above another structure of this formula, one from the Materials Project in space group P4_32_12.", "The magnetic order is undecided, since the lowest states are too close to rank with confidence."]}, "run_times": {"this_property": ["Our DFT code, r²SCAN+rVV10 single point, 161 runs (spin-polarised): from 51 s (42 atoms, 144 k-points) to 9.1 min (84 atoms, 72 k-points) on 16 vCPUs (AMD EPYC), summing to 16 h.", "Our DFT code, PBEsol+U single point, 2 runs (42 atoms, 32 k-points, spin-polarised): 24 to 25 s each on 4 vCPUs (AMD EPYC).", "Our DFT code, PBEsol+U search for the lowest filling of the orbitals (42 atoms, 8 k-points, spin-polarised, light settings): 38 s on 4 vCPUs (AMD EPYC).", "Our DFT code, PBEsol+U relaxation, 3 runs (42 atoms, spin-polarised): from 24 s (32 k-points, 2 steps) to 3.1 min (32 k-points, 29 steps) on 16 vCPUs (AMD EPYC), summing to 4.0 min.", "Our DFT code, PBEsol+U single point with band energies, 2 runs (42 atoms, 100 k-points, spin-polarised): 15 s (bands at 4 k-points) and 22 s (bands at 39 k-points) on 16 vCPUs (AMD EPYC).", "Our DFT code, PBEsol+U DFPT permittivity and Born charges with their ground state (42 atoms, 36 k-points, spin-polarised): 2.0 min on 16 vCPUs (AMD EPYC).", "phonopy, phonon spectrum and thermal properties from given force constants (42 atoms): 10 s on 4 vCPUs (AMD EPYC).", "phonopy, phonon density of states from given force constants (42 atoms): 4 s on 4 vCPUs (AMD EPYC).", "phonopy, phonon dispersion from given force constants (42 atoms): 2 s on 4 vCPUs (AMD EPYC).", "Together these used 263 vCPU-hours."]}}